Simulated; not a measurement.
{"material": "CuSe₂ on β-Ga₂O₃(100)", "family": "contacts to zinc oxide and gallium oxide", "design": {"semiconductor": "beta-Ga2O3", "face": "(100)", "contact": "CuSe2"}, "name": "CuSe₂ on β-Ga₂O₃(100)", "semiconductor": "beta-Ga2O3", "semiconductor_face": "(100)", "contact": "CuSe2", "contact_structure": "relaxed from COD 4105298", "contact_space_group": "Pnnm", "spin": "none, so any magnetic order is left out", "terminating_element": null, "segregated_element": null, "method": "Periodic cells of alternating semiconductor and contact, each with two interfaces and its own orientation of the contact, which takes the strain. The learned potential PET-MAD chose each cell's endings and arrangement. The DFT code then relaxed all but the semiconductor's middle in r²SCAN (PAW, 480 eV). A barrier joins r²SCAN's Fermi level to the bulk's HSE06 band edges through the electrostatic potential in that middle. It and the interface energy are means of the cell's two interfaces. The interface energy is against the bulk semiconductor and the strained contact, whose strain energy is the learned potential's, at the chemical potentials given, which are in the middle of any range that is left free, and against the pure element for any added atoms. That with no reservoir has each cell at the potentials that favour it least, of those that the two crystals allow. A relaxation has settled once its forces are under 0.12 eV/Å and the next step promises under 0.03 eV, or once they are under 0.35 eV/Å and two steps have gained under 0.03 eV.", "check_against_measurements": {"summary": "This method failed its comparison with measurements on such contacts. Against published electron barriers of 28 contacts on ZnO and β-Ga₂O₃, it was 0.57 eV off (root mean square), and 0.28 eV too low on average. The difference between two contacts was 0.75 eV off, which is worse than the 0.25 eV of predicting none, as it makes barriers vary with the metal far more than measured ones do. Compounds and interface energies are unchecked. That comparison came before the search was made to favour stoichiometric faces, and a rerun of most of its cases was still worse than predicting none. The calculated gaps of ZnO and β-Ga₂O₃ are only 2.50 and 4.19 eV, against a measured 3.35 (as quoted in Allen's thesis, University of Canterbury, 2008) and 4.88 (as quoted by Mock et al., Physical Review B 96, 245205, 2017), so hole barriers are probably too low. So these values are this method's, and aren't known to be a real contact's.", "properties": {}}, "notes": ["every interface is clean and at 0 K; the search lets the outer 3 to 4 Å of each crystal mix, which for a reactive metal can take up most or all of the contact, as that may be only 11 Å thick", "the search is short and can miss the lowest arrangement, and the barriers have no image lowering or band bending", "the k-mesh is shifted to leave out the zone's centre, so states at a band's very edge aren't sampled; a negative barrier means that the Fermi level lies in the band, and its size is rough", "in choosing the cells, any more or less O than a stoichiometric face has was priced at whichever end of the semiconductor's range of chemical potentials favours it least"], "caution": "Some of these results are doubtful; see the notes after them.", "electron_barrier_eV": 1.24, "hole_barrier_eV": 2.95, "hse06_band_gap_eV": 4.19, "interface_energy_J_per_m2": 0.85, "interface_energy_with_no_reservoir_J_per_m2": 0.88, "values_are": "means over the cells", "cells_without_a_result": 0, "barrier_standard_error_eV": 0.19, "barrier_standard_error_is": "from the 0.27 eV by which such a contact's cells usually scatter", "chemical_potentials_against_the_elements_eV": {"Ga": -2.61, "O": -1.74, "Cu": -0.2, "Se": -0.1}, "cells": [{"contact_face": "(010)", "contact_strains_percent": [-2.0, -5.0], "area_angstrom2": 70.6, "formula": "Cu20Ga64O96Se40", "electron_barrier_eV": 1.21, "hole_barrier_eV": 2.98, "interface_energy_J_per_m2": 0.74, "k_mesh": [4, 2, 1], "largest_force_eV_per_angstrom": 0.075, "relaxation_settled": true, "thickest_mixed_layer_angstrom": 0.0, "contact_atoms": 60, "contact_atoms_over_3.6_angstrom_from_the_semiconductors": 52, "structure_from_the_learned_potential": {"lattice_angstrom": [[-6.077, 0.0, 0.0], [-3.038, -11.616, 0.0], [-1.124, 3.61, 42.393]], "species": ["Se", "Se", "Se", "Se", "Se", "Se", "Se", "Se", "Cu", "Cu", "Cu", "Cu", "Se", "Se", "Se", "Se", "O", "O", "O", "O", "O", "O", "O", "O", "Ga", "Ga", "Ga", "Ga", "Ga", "Ga", "Ga", "Ga", "O", "O", "O", "O", "O", "O", "O", "O", "Ga", "Ga", "Ga", "Ga", "Ga", "Ga", "Ga", "Ga", "O", "O", "O", "O", "O", "O", "O", "O", "O", "O", "O", "O", "O", "O", "O", "O", "Ga", "Ga", "Ga", "Ga", "Ga", "Ga", "Ga", "Ga", "O", "O", "O", "O", "O", "O", "O", "O", "Ga", "Ga", "Ga", "Ga", "Ga", "Ga", "Ga", "Ga", "O", "O", "O", "O", "O", "O", "O", "O", "O", "O", "O", "O", "O", "O", "O", "O", "Ga", "Ga", "Ga", "Ga", "Ga", "Ga", "Ga", "Ga", "O", "O", "O", "O", "O", "O", "O", "O", "Ga", "Ga", "Ga", "Ga", "Ga", "Ga", "Ga", "Ga", "O", "O", "O", "O", "O", "O", "O", "O", "O", "O", "O", "O", "O", "O", "O", "O", "Ga", "Ga", "Ga", "Ga", "Ga", "Ga", "Ga", "Ga", "O", "O", "O", "O", "O", "O", "O", "O", "Ga", "Ga", "Ga", "Ga", "Ga", "Ga", "Ga", "Ga", "O", "O", "O", "O", "O", "O", "O", "O", "Se", "Se", "Se", "Se", "Cu", "Cu", "Cu", "Cu", "Se", "Se", "Se", "Se", "Se", "Se", "Se", "Se", "Cu", "Cu", "Cu", "Cu", "Se", "Se", "Se", "Se", "Se", "Se", "Se", "Se", "Cu", "Cu", "Cu", "Cu", "Se", "Se", "Se", "Se", "Se", "Se", "Se", "Se", "Cu", "Cu", "Cu", "Cu"], "cartesian_positions_angstrom": [[-3.241, -10.697, -17.191], [-5.514, -7.78, -17.178], [-4.008, -1.985, -17.183], [-1.726, -4.874, -17.179], [-2.472, -7.808, -15.301], [-6.291, -10.689, -15.254], [-4.815, -4.93, -15.192], [-1.002, -1.977, -15.168], [-4.716, -2.503, -14.764], [-2.403, -5.423, -14.753], [-3.899, -11.185, -14.754], [-6.158, -8.277, -14.726], [-4.741, -0.226, -13.877], [-3.925, -8.932, -13.852], [-2.558, -3.167, -13.87], [-6.3, -6.045, -13.77], [-4.546, -4.122, -11.009], [-7.602, -9.924, -10.995], [-4.578, -9.937, -10.994], [-7.6, -7.401, -10.999], [-1.5, -4.126, -10.968], [-4.557, -1.606, -10.965], [-1.504, -1.6, -10.966], [-4.571, -7.414, -10.956], [-3.024, -2.863, -10.722], [-3.048, -8.671, -10.731], [-6.09, -8.67, -10.697], [-6.068, -2.869, -10.694], [-7.596, -11.565, -10.085], [-4.556, -5.756, -10.086], [-1.515, -5.767, -10.073], [-4.559, -11.572, -10.073], [-3.039, -5.75, -9.032], [-6.081, -11.554, -9.029], [-3.036, -11.55, -9.029], [-6.071, -5.75, -9.027], [-3.042, -8.7, -8.833], [-3.033, -2.893, -8.826], [-6.085, -8.703, -8.816], [-6.067, -2.895, -8.811], [-4.558, -8.666, -7.798], [-1.516, -2.861, -7.794], [-7.606, -8.668, -7.792], [-4.546, -2.858, -7.789], [-3.038, -0.041, -7.061], [-6.076, -0.043, -7.061], [-3.04, -5.85, -7.062], [-6.076, -5.852, -7.061], [-1.518, -1.241, -6.963], [-7.598, -7.049, -6.96], [-4.557, -7.051, -6.957], [-4.554, -1.241, -6.956], [-4.558, -10.269, -6.874], [-1.518, -4.464, -6.872], [-4.554, -4.464, -6.87], [-7.598, -10.27, -6.87], [-3.039, -11.457, -5.048], [-6.075, -11.456, -5.049], [-6.076, -5.65, -5.05], [-3.038, -5.649, -5.048], [-3.038, -8.846, -4.931], [-6.076, -8.846, -4.931], [-6.076, -3.038, -4.931], [-3.038, -3.038, -4.931], [-7.596, -10.055, -4.864], [-4.557, -10.055, -4.864], [-4.557, -4.247, -4.864], [-1.519, -4.247, -4.864], [-6.076, -1.428, -4.054], [-3.038, -1.428, -4.054], [-6.076, -7.236, -4.054], [-3.038, -7.236, -4.054], [-4.557, -1.385, -3.02], [-1.519, -1.385, -3.02], [-4.557, -7.193, -3.02], [-7.596, -7.193, -3.02], [-7.596, -10.19, -2.931], [-4.557, -10.19, -2.931], [-4.557, -4.382, -2.931], [-1.519, -4.382, -2.931], [-6.076, -10.147, -1.897], [-3.038, -10.147, -1.897], [-3.038, -4.339, -1.897], [-6.076, -4.339, -1.897], [-4.557, -1.52, -1.087], [-1.519, -1.52, -1.087], [-4.557, -7.328, -1.087], [-7.596, -7.328, -1.087], [-3.038, -2.729, -1.02], [-6.076, -2.729, -1.02], [-3.038, -8.537, -1.02], [-6.076, -8.537, -1.02], [-3.038, -0.118, -0.913], [-6.076, -0.118, -0.913], [-3.038, -5.926, -0.913], [-6.076, -5.926, -0.913], [-4.557, -1.303, 0.913], [-1.519, -1.303, 0.913], [-4.557, -7.111, 0.913], [-7.596, -7.111, 0.913], [-7.596, -10.308, 1.02], [-4.557, -10.308, 1.02], [-4.557, -4.5, 1.02], [-1.519, -4.5, 1.02], [-6.076, -11.517, 1.087], [-3.038, -11.517, 1.087], [-3.038, -5.709, 1.087], [-6.076, -5.709, 1.087], [-4.557, -2.89, 1.897], [-1.519, -2.89, 1.897], [-4.557, -8.698, 1.897], [-7.596, -8.698, 1.897], [-3.038, -2.847, 2.931], [-6.076, -2.847, 2.931], [-3.038, -8.655, 2.931], [-6.076, -8.655, 2.931], [-3.038, -0.036, 3.02], [-6.076, -0.036, 3.02], [-3.038, -5.844, 3.02], [-6.076, -5.844, 3.02], [-4.557, -11.61, 4.054], [-7.596, -11.61, 4.054], [-1.519, -5.802, 4.054], [-4.557, -5.802, 4.054], [-3.038, -2.982, 4.864], [-6.076, -2.982, 4.864], [-3.038, -8.79, 4.864], [-6.076, -8.79, 4.864], [-1.519, -4.192, 4.931], [-4.557, -4.192, 4.931], [-7.596, -10.0, 4.931], [-4.557, -10.0, 4.931], [-1.52, -1.58, 5.051], [-4.556, -1.58, 5.051], [-7.596, -7.388, 5.05], [-4.558, -7.388, 5.048], [-6.073, -2.766, 6.87], [-3.041, -8.575, 6.871], [-6.076, -8.575, 6.873], [-3.038, -2.768, 6.874], [-3.039, -5.986, 6.96], [-6.08, -0.182, 6.957], [-6.075, -5.988, 6.963], [-3.039, -0.182, 6.964], [-7.597, -7.185, 7.061], [-4.557, -7.187, 7.062], [-1.521, -1.381, 7.062], [-4.56, -1.378, 7.062], [-6.064, -4.368, 7.792], [-3.047, -10.18, 7.79], [-3.034, -4.37, 7.798], [-6.077, -10.177, 7.795], [-7.603, -10.145, 8.812], [-1.509, -4.337, 8.816], [-4.551, -4.339, 8.831], [-4.56, -10.146, 8.826], [-7.601, -7.29, 9.028], [-1.514, -1.486, 9.031], [-4.56, -1.49, 9.03], [-4.557, -7.29, 9.032], [-3.037, -1.467, 10.074], [-6.08, -7.27, 10.076], [-3.039, -7.282, 10.087], [-6.075, -1.471, 10.088], [-7.604, -10.169, 10.695], [-1.506, -4.367, 10.698], [-4.547, -4.367, 10.729], [-4.573, -10.175, 10.723], [-3.023, -5.625, 10.957], [-6.091, -11.44, 10.968], [-6.095, -8.912, 10.971], [-3.038, -11.431, 10.967], [-3.019, -3.102, 10.995], [-6.07, -5.636, 10.999], [-6.07, -3.114, 10.995], [-3.05, -8.917, 11.01], [-7.344, -7.019, 13.78], [-5.008, -9.896, 13.874], [-3.638, -4.132, 13.866], [-5.861, -1.221, 13.884], [-1.414, -4.789, 14.74], [-5.17, -7.642, 14.763], [-3.672, -1.877, 14.766], [-2.857, -10.561, 14.774], [-6.565, -11.082, 15.173], [-2.752, -8.132, 15.201], [-1.276, -2.372, 15.257], [-5.095, -5.256, 15.307], [-5.837, -8.195, 17.179], [-3.553, -11.086, 17.184], [-2.049, -5.287, 17.181], [-4.321, -2.372, 17.194], [-0.561, -1.828, 17.862], [-5.86, -10.535, 17.894], [-2.068, -7.635, 17.876], [-4.36, -4.734, 17.873], [-6.656, -4.171, 18.622], [-2.848, -1.262, 18.628], [-8.162, -9.978, 18.624], [-4.367, -7.085, 18.622], [-5.898, -1.272, 20.47], [-5.134, -9.98, 20.474], [-7.413, -7.078, 20.472], [-3.618, -4.178, 20.469], [-3.591, -1.826, 21.201], [-2.829, -10.535, 21.204], [-5.106, -7.63, 21.206], [-1.31, -4.728, 21.204], [-1.278, -2.377, 21.924], [-6.595, -11.089, 21.921], [-2.792, -8.182, 21.927], [-5.072, -5.278, 21.928], [-4.318, -2.376, 23.77], [-3.562, -11.096, 23.768], [-5.837, -8.197, 23.766], [-2.029, -5.288, 23.773], [-0.551, -1.826, 24.492], [-5.872, -10.542, 24.478], [-2.056, -7.631, 24.517], [-4.334, -4.726, 24.507]]}, "structure_relaxed_in_r2scan": {"lattice_angstrom": [[-6.077, 0.0, 0.0], [-3.038, -11.616, 0.0], [-1.128, 3.615, 42.541]], "species": ["Se", "Se", "Se", "Se", "Se", "Se", "Se", "Se", "Cu", "Cu", "Cu", "Cu", "Se", "Se", "Se", "Se", "O", "O", "O", "O", "O", "O", "O", "O", "Ga", "Ga", "Ga", "Ga", "Ga", "Ga", "Ga", "Ga", "O", "O", "O", "O", "O", "O", "O", "O", "Ga", "Ga", "Ga", "Ga", "Ga", "Ga", "Ga", "Ga", "O", "O", "O", "O", "O", "O", "O", "O", "O", "O", "O", "O", "O", "O", "O", "O", "Ga", "Ga", "Ga", "Ga", "Ga", "Ga", "Ga", "Ga", "O", "O", "O", "O", "O", "O", "O", "O", "Ga", "Ga", "Ga", "Ga", "Ga", "Ga", "Ga", "Ga", "O", "O", "O", "O", "O", "O", "O", "O", "O", "O", "O", "O", "O", "O", "O", "O", "Ga", "Ga", "Ga", "Ga", "Ga", "Ga", "Ga", "Ga", "O", "O", "O", "O", "O", "O", "O", "O", "Ga", "Ga", "Ga", "Ga", "Ga", "Ga", "Ga", "Ga", "O", "O", "O", "O", "O", "O", "O", "O", "O", "O", "O", "O", "O", "O", "O", "O", "Ga", "Ga", "Ga", "Ga", "Ga", "Ga", "Ga", "Ga", "O", "O", "O", "O", "O", "O", "O", "O", "Ga", "Ga", "Ga", "Ga", "Ga", "Ga", "Ga", "Ga", "O", "O", "O", "O", "O", "O", "O", "O", "Se", "Se", "Se", "Se", "Cu", "Cu", "Cu", "Cu", "Se", "Se", "Se", "Se", "Se", "Se", "Se", "Se", "Cu", "Cu", "Cu", "Cu", "Se", "Se", "Se", "Se", "Se", "Se", "Se", "Se", "Cu", "Cu", "Cu", "Cu", "Se", "Se", "Se", "Se", "Se", "Se", "Se", "Se", "Cu", "Cu", "Cu", "Cu"], "cartesian_positions_angstrom": [[-3.237, -10.696, -17.218], [-5.513, -7.748, -17.23], [-3.999, -1.984, -17.211], [-1.729, -4.832, -17.22], [-2.451, -7.797, -15.33], [-6.254, -10.662, -15.226], [-4.825, -4.912, -15.14], [-0.99, -1.925, -14.95], [-4.726, -2.521, -14.79], [-2.412, -5.436, -14.798], [-3.892, -11.137, -14.772], [-6.148, -8.238, -14.805], [-4.753, -0.253, -13.934], [-3.91, -8.905, -13.864], [-2.63, -3.216, -13.833], [-6.334, -6.048, -13.756], [-4.55, -4.129, -10.98], [-7.601, -9.929, -10.971], [-4.581, -9.941, -10.971], [-7.6, -7.41, -10.968], [-1.494, -4.129, -10.938], [-4.558, -1.613, -10.94], [-1.5, -1.607, -10.947], [-4.572, -7.42, -10.929], [-3.022, -2.872, -10.739], [-3.051, -8.677, -10.738], [-6.09, -8.678, -10.692], [-6.064, -2.874, -10.689], [-7.598, -11.572, -10.079], [-4.557, -5.762, -10.076], [-1.514, -5.772, -10.066], [-4.56, -11.578, -10.071], [-3.038, -5.756, -9.018], [-6.081, -11.559, -9.018], [-3.038, -11.556, -9.018], [-6.072, -5.758, -9.01], [-3.044, -8.7, -8.83], [-3.032, -2.891, -8.829], [-6.086, -8.7, -8.807], [-6.066, -2.894, -8.802], [-4.558, -8.666, -7.801], [-1.518, -2.861, -7.8], [-7.61, -8.668, -7.795], [-4.542, -2.858, -7.795], [-3.037, -0.041, -7.06], [-6.076, -0.045, -7.06], [-3.04, -5.85, -7.058], [-6.076, -5.854, -7.057], [-1.52, -1.242, -6.958], [-7.6, -7.051, -6.953], [-4.557, -7.053, -6.95], [-4.553, -1.242, -6.952], [-4.557, -10.27, -6.867], [-1.52, -4.464, -6.865], [-4.553, -4.464, -6.864], [-7.6, -10.272, -6.864], [-3.039, -11.454, -5.04], [-6.076, -11.453, -5.039], [-6.076, -5.646, -5.04], [-3.038, -5.645, -5.038], [-3.038, -8.846, -4.931], [-6.076, -8.846, -4.931], [-6.076, -3.038, -4.931], [-3.038, -3.038, -4.931], [-7.596, -10.055, -4.864], [-4.557, -10.055, -4.864], [-4.557, -4.247, -4.864], [-1.519, -4.247, -4.864], [-6.076, -1.428, -4.054], [-3.038, -1.428, -4.054], [-6.076, -7.236, -4.054], [-3.038, -7.236, -4.054], [-4.557, -1.385, -3.02], [-1.519, -1.385, -3.02], [-4.557, -7.193, -3.02], [-7.596, -7.193, -3.02], [-7.596, -10.19, -2.931], [-4.557, -10.19, -2.931], [-4.557, -4.382, -2.931], [-1.519, -4.382, -2.931], [-6.076, -10.147, -1.897], [-3.038, -10.147, -1.897], [-3.038, -4.339, -1.897], [-6.076, -4.339, -1.897], [-4.557, -1.52, -1.087], [-1.519, -1.52, -1.087], [-4.557, -7.328, -1.087], [-7.596, -7.328, -1.087], [-3.038, -2.729, -1.02], [-6.076, -2.729, -1.02], [-3.038, -8.537, -1.02], [-6.076, -8.537, -1.02], [-3.038, -0.118, -0.913], [-6.076, -0.118, -0.913], [-3.038, -5.926, -0.913], [-6.076, -5.926, -0.913], [-4.557, -1.303, 0.913], [-1.519, -1.303, 0.913], [-4.557, -7.111, 0.913], [-7.596, -7.111, 0.913], [-7.596, -10.308, 1.02], [-4.557, -10.308, 1.02], [-4.557, -4.5, 1.02], [-1.519, -4.5, 1.02], [-6.076, -11.517, 1.087], [-3.038, -11.517, 1.087], [-3.038, -5.709, 1.087], [-6.076, -5.709, 1.087], [-4.557, -2.89, 1.897], [-1.519, -2.89, 1.897], [-4.557, -8.698, 1.897], [-7.596, -8.698, 1.897], [-3.038, -2.847, 2.931], [-6.076, -2.847, 2.931], [-3.038, -8.655, 2.931], [-6.076, -8.655, 2.931], [-3.038, -0.036, 3.02], [-6.076, -0.036, 3.02], [-3.038, -5.844, 3.02], [-6.076, -5.844, 3.02], [-4.557, -11.61, 4.054], [-7.596, -11.61, 4.054], [-1.519, -5.802, 4.054], [-4.557, -5.802, 4.054], [-3.038, -2.982, 4.864], [-6.076, -2.982, 4.864], [-3.038, -8.79, 4.864], [-6.076, -8.79, 4.864], [-1.519, -4.192, 4.931], [-4.557, -4.192, 4.931], [-7.596, -10.0, 4.931], [-4.557, -10.0, 4.931], [-1.52, -1.585, 5.037], [-4.556, -1.584, 5.038], [-7.596, -7.392, 5.038], [-4.558, -7.393, 5.035], [-6.072, -2.765, 6.863], [-3.043, -8.573, 6.864], [-6.076, -8.572, 6.864], [-3.038, -2.766, 6.866], [-3.039, -5.984, 6.949], [-6.081, -0.179, 6.95], [-6.072, -5.985, 6.951], [-3.038, -0.178, 6.957], [-7.595, -7.183, 7.054], [-4.556, -7.186, 7.056], [-1.52, -1.38, 7.057], [-4.558, -1.375, 7.057], [-6.061, -4.369, 7.793], [-3.055, -10.179, 7.794], [-3.037, -4.371, 7.799], [-6.077, -10.176, 7.799], [-7.606, -10.144, 8.8], [-1.508, -4.337, 8.804], [-4.551, -4.337, 8.829], [-4.564, -10.146, 8.83], [-7.599, -7.28, 9.006], [-1.514, -1.479, 9.014], [-4.558, -1.483, 9.013], [-4.557, -7.283, 9.014], [-3.036, -1.46, 10.066], [-6.081, -7.266, 10.062], [-3.037, -7.277, 10.072], [-6.074, -1.467, 10.075], [-7.608, -10.164, 10.685], [-1.505, -4.362, 10.689], [-4.543, -4.361, 10.737], [-4.575, -10.168, 10.741], [-3.022, -5.62, 10.924], [-6.098, -11.433, 10.943], [-6.103, -8.909, 10.933], [-3.038, -11.426, 10.934], [-3.012, -3.096, 10.966], [-6.07, -5.628, 10.966], [-6.07, -3.111, 10.966], [-3.045, -8.91, 10.977], [-7.311, -7.019, 13.72], [-4.93, -9.853, 13.788], [-3.658, -4.153, 13.825], [-5.846, -1.195, 13.888], [-1.42, -4.828, 14.761], [-5.154, -7.634, 14.756], [-3.672, -1.923, 14.734], [-2.836, -10.545, 14.753], [-6.569, -11.136, 14.918], [-2.739, -8.153, 15.114], [-1.308, -2.404, 15.178], [-5.116, -5.27, 15.285], [-5.836, -8.239, 17.162], [-3.566, -11.09, 17.155], [-2.057, -5.317, 17.174], [-4.33, -2.375, 17.166], [-0.577, -1.842, 17.808], [-5.829, -10.521, 18.02], [-2.051, -7.634, 17.926], [-4.38, -4.746, 17.829], [-6.654, -4.159, 18.588], [-2.843, -1.257, 18.592], [-8.167, -9.974, 18.592], [-4.368, -7.082, 18.587], [-5.903, -1.256, 20.522], [-5.127, -9.956, 20.526], [-7.409, -7.063, 20.515], [-3.621, -4.167, 20.514], [-3.601, -1.838, 21.245], [-2.83, -10.534, 21.242], [-5.095, -7.616, 21.228], [-1.308, -4.728, 21.233], [-1.287, -2.394, 21.96], [-6.604, -11.112, 21.948], [-2.79, -8.195, 21.958], [-5.075, -5.289, 21.963], [-4.324, -2.375, 23.893], [-3.566, -11.094, 23.885], [-5.85, -8.196, 23.89], [-2.042, -5.294, 23.895], [-0.582, -1.831, 24.5], [-5.912, -10.558, 24.433], [-2.048, -7.62, 24.654], [-4.322, -4.714, 24.642]]}}, {"contact_face": "(100)", "contact_strains_percent": [2.7, -1.9], "area_angstrom2": 70.6, "formula": "Cu17Ga64O96Se30", "electron_barrier_eV": 1.27, "hole_barrier_eV": 2.92, "interface_energy_J_per_m2": 0.97, "k_mesh": [4, 2, 1], "largest_force_eV_per_angstrom": 0.076, "relaxation_settled": true, "thickest_mixed_layer_angstrom": 0.0, "contact_atoms": 47, "contact_atoms_over_3.6_angstrom_from_the_semiconductors": 41, "structure_from_the_learned_potential": {"lattice_angstrom": [[6.077, 0.0, 0.0], [0.0, 11.616, 0.0], [-2.453, 0.659, 39.676]], "species": ["Se", "Se", "Se", "Se", "Se", "Se", "Cu", "Cu", "Cu", "Cu", "Se", "Se", "Se", "O", "O", "O", "O", "O", "O", "O", "O", "Ga", "Ga", "Ga", "Ga", "Ga", "Ga", "Ga", "Ga", "O", "O", "O", "O", "O", "O", "O", "O", "Ga", "Ga", "Ga", "Ga", "Ga", "Ga", "Ga", "Ga", "O", "O", "O", "O", "O", "O", "O", "O", "O", "O", "O", "O", "O", "O", "O", "O", "Ga", "Ga", "Ga", "Ga", "Ga", "Ga", "Ga", "Ga", "O", "O", "O", "O", "O", "O", "O", "O", "Ga", "Ga", "Ga", "Ga", "Ga", "Ga", "Ga", "Ga", "O", "O", "O", "O", "O", "O", "O", "O", "O", "O", "O", "O", "O", "O", "O", "O", "Ga", "Ga", "Ga", "Ga", "Ga", "Ga", "Ga", "Ga", "O", "O", "O", "O", "O", "O", "O", "O", "Ga", "Ga", "Ga", "Ga", "Ga", "Ga", "Ga", "Ga", "O", "O", "O", "O", "O", "O", "O", "O", "O", "O", "O", "O", "O", "O", "O", "O", "Ga", "Ga", "Ga", "Ga", "Ga", "Ga", "Ga", "Ga", "O", "O", "O", "O", "O", "O", "O", "O", "Ga", "Ga", "Ga", "Ga", "Ga", "Ga", "Ga", "Ga", "O", "O", "O", "O", "O", "O", "O", "O", "Se", "Se", "Se", "Cu", "Cu", "Cu", "Cu", "Se", "Se", "Se", "Se", "Se", "Se", "Cu", "Cu", "Cu", "Se", "Se", "Se", "Se", "Se", "Se", "Cu", "Cu", "Cu", "Se", "Se", "Se", "Se", "Se", "Se", "Cu", "Cu", "Cu"], "cartesian_positions_angstrom": [[4.26, 3.664, -16.468], [4.263, 7.526, -16.403], [4.242, 11.401, -16.387], [1.197, 5.574, -15.607], [1.342, 1.781, -15.423], [1.35, 9.38, -15.345], [3.666, 5.572, -15.178], [3.762, 1.767, -15.093], [3.754, 9.431, -15.049], [0.493, 11.41, -14.46], [5.686, 5.528, -13.884], [5.701, 1.832, -13.689], [5.683, 9.415, -13.63], [1.529, 7.496, -10.993], [4.553, 7.497, -10.989], [4.547, 1.681, -10.995], [1.532, 1.684, -10.971], [1.523, 4.202, -10.976], [4.552, 4.201, -10.976], [4.542, 10.017, -10.967], [1.535, 10.017, -10.948], [0.011, 8.746, -10.737], [0.008, 2.949, -10.726], [3.034, 8.743, -10.693], [3.031, 2.948, -10.696], [1.519, 5.854, -10.096], [4.557, 5.856, -10.085], [1.526, 0.046, -10.065], [4.556, 0.045, -10.074], [6.078, 5.865, -9.037], [3.036, 5.863, -9.034], [6.075, 0.062, -9.026], [3.045, 0.064, -9.014], [0.001, 8.726, -8.833], [6.075, 2.913, -8.829], [3.041, 8.722, -8.81], [3.04, 2.915, -8.812], [4.566, 8.756, -7.794], [1.514, 8.757, -7.796], [1.515, 2.948, -7.794], [4.563, 2.949, -7.791], [6.077, 5.768, -7.066], [3.037, 5.765, -7.067], [6.076, 11.574, -7.059], [3.04, 11.57, -7.056], [4.559, 4.568, -6.959], [1.518, 10.375, -6.958], [4.562, 10.372, -6.953], [1.517, 4.566, -6.96], [1.517, 7.153, -6.872], [4.56, 7.152, -6.872], [1.518, 1.344, -6.869], [4.56, 1.346, -6.867], [0.0, 5.967, -5.047], [0.001, 0.16, -5.045], [3.038, 5.967, -5.05], [3.038, 0.159, -5.048], [0.0, 8.578, -4.931], [0.0, 2.77, -4.931], [3.038, 8.578, -4.931], [3.038, 2.77, -4.931], [1.519, 7.369, -4.864], [1.519, 1.561, -4.864], [4.557, 7.369, -4.864], [4.557, 1.561, -4.864], [0.0, 4.38, -4.054], [0.0, 10.188, -4.054], [3.038, 4.38, -4.054], [3.038, 10.188, -4.054], [1.519, 4.423, -3.02], [1.519, 10.231, -3.02], [4.557, 4.423, -3.02], [4.557, 10.231, -3.02], [1.519, 7.234, -2.931], [1.519, 1.426, -2.931], [4.557, 7.234, -2.931], [4.557, 1.426, -2.931], [3.038, 7.276, -1.897], [3.038, 1.469, -1.897], [0.0, 7.276, -1.897], [0.0, 1.469, -1.897], [1.519, 4.288, -1.087], [1.519, 10.096, -1.087], [4.557, 4.288, -1.087], [4.557, 10.096, -1.087], [3.038, 3.079, -1.02], [3.038, 8.886, -1.02], [0.0, 3.079, -1.02], [0.0, 8.886, -1.02], [3.038, 5.69, -0.913], [3.038, 11.498, -0.913], [0.0, 5.69, -0.913], [0.0, 11.498, -0.913], [1.519, 4.504, 0.913], [1.519, 10.312, 0.913], [4.557, 4.504, 0.913], [4.557, 10.312, 0.913], [1.519, 7.116, 1.02], [1.519, 1.308, 1.02], [4.557, 7.116, 1.02], [4.557, 1.308, 1.02], [3.038, 5.907, 1.087], [3.038, 0.099, 1.087], [0.0, 5.907, 1.087], [0.0, 0.099, 1.087], [1.519, 2.918, 1.897], [1.519, 8.726, 1.897], [4.557, 2.918, 1.897], [4.557, 8.726, 1.897], [3.038, 2.961, 2.931], [3.038, 8.769, 2.931], [0.0, 2.961, 2.931], [0.0, 8.769, 2.931], [3.038, 5.772, 3.02], [3.038, 11.58, 3.02], [0.0, 5.772, 3.02], [0.0, 11.58, 3.02], [4.557, 5.814, 4.054], [4.557, 0.006, 4.054], [1.519, 5.814, 4.054], [1.519, 0.006, 4.054], [3.038, 2.826, 4.864], [3.038, 8.634, 4.864], [0.0, 2.826, 4.864], [0.0, 8.634, 4.864], [4.557, 1.616, 4.931], [4.557, 7.424, 4.931], [1.519, 1.616, 4.931], [1.519, 7.424, 4.931], [4.556, 4.227, 5.046], [4.558, 10.036, 5.049], [1.52, 4.228, 5.048], [1.519, 10.036, 5.051], [3.04, 3.042, 6.87], [6.074, 3.04, 6.868], [3.041, 8.849, 6.872], [6.075, 8.851, 6.872], [6.072, 5.63, 6.953], [3.039, 5.627, 6.96], [6.074, 11.433, 6.964], [3.04, 11.436, 6.963], [1.516, 4.432, 7.056], [4.557, 4.429, 7.059], [4.555, 10.235, 7.067], [1.519, 10.238, 7.068], [6.073, 1.438, 7.794], [3.045, 1.44, 7.796], [6.073, 7.247, 7.793], [3.045, 7.246, 7.796], [1.519, 7.278, 8.811], [1.52, 1.471, 8.813], [4.56, 1.474, 8.831], [4.56, 7.275, 8.83], [1.511, 4.323, 9.015], [4.56, 4.324, 9.026], [1.522, 10.133, 9.036], [4.556, 10.133, 9.038], [3.032, 4.34, 10.064], [0.002, 4.34, 10.077], [6.078, 10.148, 10.087], [3.04, 10.148, 10.098], [1.524, 7.258, 10.696], [1.525, 1.438, 10.698], [4.548, 1.439, 10.73], [4.548, 7.256, 10.73], [3.026, 5.986, 10.948], [0.015, 5.985, 10.972], [3.024, 2.704, 10.972], [0.006, 0.184, 10.974], [3.035, 0.185, 10.975], [0.011, 2.705, 10.996], [0.003, 8.505, 10.994], [3.032, 8.505, 10.995], [4.956, 6.381, 13.665], [4.959, 2.329, 13.688], [4.955, 10.185, 13.91], [4.087, 4.36, 14.462], [0.814, 6.335, 15.076], [0.819, 2.381, 15.098], [0.901, 10.18, 15.198], [3.226, 6.368, 15.387], [3.234, 2.365, 15.42], [3.37, 10.17, 15.634], [0.322, 4.359, 16.393], [0.303, 8.236, 16.43], [0.304, 0.485, 16.468], [4.119, 4.318, 17.422], [4.045, 8.294, 17.336], [4.053, 0.384, 17.38], [1.808, 4.34, 18.243], [1.778, 8.208, 18.282], [1.786, 0.483, 18.318], [4.79, 2.364, 18.888], [4.79, 6.31, 18.84], [4.808, 10.125, 18.981], [1.053, 2.407, 19.84], [1.043, 6.274, 19.802], [1.062, 10.158, 19.896], [3.396, 2.449, 20.789], [3.379, 6.3, 20.714], [3.396, 10.113, 20.855], [0.325, 4.325, 21.359], [0.331, 8.216, 21.424], [0.303, 0.469, 21.439], [4.135, 4.43, 22.299], [4.142, 8.134, 22.37], [4.057, 0.498, 22.24]]}, "structure_relaxed_in_r2scan": {"lattice_angstrom": [[6.077, 0.0, 0.0], [0.0, 11.616, 0.0], [-2.412, 0.568, 39.756]], "species": ["Se", "Se", "Se", "Se", "Se", "Se", "Cu", "Cu", "Cu", "Cu", "Se", "Se", "Se", "O", "O", "O", "O", "O", "O", "O", "O", "Ga", "Ga", "Ga", "Ga", "Ga", "Ga", "Ga", "Ga", "O", "O", "O", "O", "O", "O", "O", "O", "Ga", "Ga", "Ga", "Ga", "Ga", "Ga", "Ga", "Ga", "O", "O", "O", "O", "O", "O", "O", "O", "O", "O", "O", "O", "O", "O", "O", "O", "Ga", "Ga", "Ga", "Ga", "Ga", "Ga", "Ga", "Ga", "O", "O", "O", "O", "O", "O", "O", "O", "Ga", "Ga", "Ga", "Ga", "Ga", "Ga", "Ga", "Ga", "O", "O", "O", "O", "O", "O", "O", "O", "O", "O", "O", "O", "O", "O", "O", "O", "Ga", "Ga", "Ga", "Ga", "Ga", "Ga", "Ga", "Ga", "O", "O", "O", "O", "O", "O", "O", "O", "Ga", "Ga", "Ga", "Ga", "Ga", "Ga", "Ga", "Ga", "O", "O", "O", "O", "O", "O", "O", "O", "O", "O", "O", "O", "O", "O", "O", "O", "Ga", "Ga", "Ga", "Ga", "Ga", "Ga", "Ga", "Ga", "O", "O", "O", "O", "O", "O", "O", "O", "Ga", "Ga", "Ga", "Ga", "Ga", "Ga", "Ga", "Ga", "O", "O", "O", "O", "O", "O", "O", "O", "Se", "Se", "Se", "Cu", "Cu", "Cu", "Cu", "Se", "Se", "Se", "Se", "Se", "Se", "Cu", "Cu", "Cu", "Se", "Se", "Se", "Se", "Se", "Se", "Cu", "Cu", "Cu", "Se", "Se", "Se", "Se", "Se", "Se", "Cu", "Cu", "Cu"], "cartesian_positions_angstrom": [[4.247, 3.686, -16.535], [4.264, 7.525, -16.47], [4.223, 11.382, -16.421], [1.19, 5.606, -15.644], [1.353, 1.721, -15.442], [1.398, 9.291, -15.262], [3.675, 5.587, -15.202], [3.791, 1.765, -15.18], [3.806, 9.407, -15.083], [0.531, 11.353, -14.445], [5.676, 5.553, -13.914], [5.691, 1.8, -13.731], [5.686, 9.358, -13.612], [1.529, 7.497, -10.975], [4.545, 7.497, -10.972], [4.544, 1.686, -10.959], [1.533, 1.688, -10.95], [1.527, 4.203, -10.951], [4.553, 4.204, -10.956], [4.534, 10.021, -10.934], [1.537, 10.022, -10.933], [0.007, 8.75, -10.756], [0.008, 2.947, -10.725], [3.032, 8.748, -10.689], [3.035, 2.949, -10.688], [1.519, 5.858, -10.087], [4.556, 5.858, -10.08], [1.523, 0.049, -10.061], [4.551, 0.049, -10.059], [6.077, 5.867, -9.026], [3.037, 5.865, -9.021], [6.074, 0.065, -9.012], [3.038, 0.067, -8.998], [-0.001, 8.727, -8.84], [6.076, 2.919, -8.823], [3.037, 8.723, -8.802], [3.041, 2.922, -8.801], [4.566, 8.758, -7.802], [1.508, 8.759, -7.802], [1.514, 2.951, -7.793], [4.564, 2.951, -7.79], [6.077, 5.769, -7.062], [3.038, 5.767, -7.063], [6.076, 11.574, -7.054], [3.038, 11.568, -7.051], [4.559, 4.57, -6.953], [1.515, 10.372, -6.951], [4.56, 10.372, -6.951], [1.517, 4.569, -6.954], [1.515, 7.154, -6.868], [4.561, 7.154, -6.868], [1.516, 1.346, -6.862], [4.56, 1.345, -6.861], [0.0, 5.972, -5.038], [0.0, 0.163, -5.036], [3.038, 5.971, -5.041], [3.038, 0.162, -5.039], [0.0, 8.578, -4.931], [0.0, 2.77, -4.931], [3.038, 8.578, -4.931], [3.038, 2.77, -4.931], [1.519, 7.369, -4.864], [1.519, 1.561, -4.864], [4.557, 7.369, -4.864], [4.557, 1.561, -4.864], [0.0, 4.38, -4.054], [0.0, 10.188, -4.054], [3.038, 4.38, -4.054], [3.038, 10.188, -4.054], [1.519, 4.423, -3.02], [1.519, 10.231, -3.02], [4.557, 4.423, -3.02], [4.557, 10.231, -3.02], [1.519, 7.234, -2.931], [1.519, 1.426, -2.931], [4.557, 7.234, -2.931], [4.557, 1.426, -2.931], [3.038, 7.276, -1.897], [3.038, 1.469, -1.897], [0.0, 7.276, -1.897], [0.0, 1.469, -1.897], [1.519, 4.288, -1.087], [1.519, 10.096, -1.087], [4.557, 4.288, -1.087], [4.557, 10.096, -1.087], [3.038, 3.079, -1.02], [3.038, 8.886, -1.02], [0.0, 3.079, -1.02], [0.0, 8.886, -1.02], [3.038, 5.69, -0.913], [3.038, 11.498, -0.913], [0.0, 5.69, -0.913], [0.0, 11.498, -0.913], [1.519, 4.504, 0.913], [1.519, 10.312, 0.913], [4.557, 4.504, 0.913], [4.557, 10.312, 0.913], [1.519, 7.116, 1.02], [1.519, 1.308, 1.02], [4.557, 7.116, 1.02], [4.557, 1.308, 1.02], [3.038, 5.907, 1.087], [3.038, 0.099, 1.087], [0.0, 5.907, 1.087], [0.0, 0.099, 1.087], [1.519, 2.918, 1.897], [1.519, 8.726, 1.897], [4.557, 2.918, 1.897], [4.557, 8.726, 1.897], [3.038, 2.961, 2.931], [3.038, 8.769, 2.931], [0.0, 2.961, 2.931], [0.0, 8.769, 2.931], [3.038, 5.772, 3.02], [3.038, 11.58, 3.02], [0.0, 5.772, 3.02], [0.0, 11.58, 3.02], [4.557, 5.814, 4.054], [4.557, 0.006, 4.054], [1.519, 5.814, 4.054], [1.519, 0.006, 4.054], [3.038, 2.826, 4.864], [3.038, 8.634, 4.864], [0.0, 2.826, 4.864], [0.0, 8.634, 4.864], [4.557, 1.616, 4.931], [4.557, 7.424, 4.931], [1.519, 1.616, 4.931], [1.519, 7.424, 4.931], [4.557, 4.223, 5.035], [4.557, 10.031, 5.038], [1.519, 4.224, 5.038], [1.519, 10.032, 5.041], [3.042, 3.041, 6.863], [6.074, 3.041, 6.862], [3.042, 8.85, 6.867], [6.074, 8.85, 6.868], [6.074, 5.631, 6.948], [3.043, 5.631, 6.949], [6.075, 11.434, 6.956], [3.041, 11.435, 6.956], [1.52, 4.434, 7.049], [4.559, 4.429, 7.052], [4.558, 10.234, 7.062], [1.52, 10.237, 7.063], [6.07, 1.437, 7.795], [3.045, 1.437, 7.796], [6.069, 7.245, 7.798], [3.048, 7.245, 7.799], [1.52, 7.282, 8.801], [1.519, 1.466, 8.802], [4.559, 1.469, 8.828], [4.559, 7.277, 8.834], [1.52, 4.323, 8.995], [4.561, 4.325, 9.009], [1.522, 10.137, 9.022], [4.557, 10.136, 9.026], [3.036, 4.339, 10.058], [0.008, 4.338, 10.055], [6.079, 10.148, 10.08], [3.039, 10.148, 10.088], [1.525, 7.257, 10.687], [1.524, 1.44, 10.689], [4.551, 1.442, 10.735], [4.551, 7.254, 10.746], [3.021, 5.985, 10.925], [0.024, 5.985, 10.928], [3.024, 2.704, 10.95], [0.007, 0.185, 10.956], [3.031, 0.185, 10.955], [0.018, 2.704, 10.957], [0.01, 8.506, 10.973], [3.03, 8.506, 10.976], [4.938, 6.45, 13.609], [4.939, 2.378, 13.692], [4.949, 10.201, 13.893], [4.023, 4.435, 14.419], [0.748, 6.383, 15.073], [0.764, 2.406, 15.14], [0.874, 10.199, 15.18], [3.158, 6.488, 15.268], [3.193, 2.438, 15.395], [3.357, 10.18, 15.622], [0.324, 4.404, 16.391], [0.285, 8.269, 16.456], [0.296, 0.491, 16.498], [4.164, 4.234, 17.549], [4.014, 8.254, 17.318], [4.069, 0.313, 17.431], [1.803, 4.352, 18.266], [1.758, 8.204, 18.311], [1.794, 0.477, 18.344], [4.797, 2.281, 18.897], [4.781, 6.28, 18.809], [4.784, 10.057, 18.997], [1.063, 2.386, 19.857], [1.057, 6.239, 19.829], [1.075, 10.15, 19.902], [3.407, 2.492, 20.819], [3.422, 6.337, 20.734], [3.429, 10.114, 20.924], [0.334, 4.292, 21.377], [0.371, 8.184, 21.434], [0.331, 0.414, 21.46], [4.134, 4.459, 22.283], [4.195, 8.133, 22.422], [4.046, 0.55, 22.18]]}}], "notes_on_the_results": {"notes": ["the valence edge is the highest level on the k-mesh, without spin–orbit coupling, so the gap and the hole barrier may be a little over this method's converged values"]}, "run_times": ["structure search with the learned potential PET-MAD, 4 runs (100 to 220 atoms): 490 to 1,220 s each on 16 vCPUs (AMD EPYC).", "r²SCAN relaxation, 2 runs (207 to 220 atoms): 340 to 428 s each on 16 vCPUs (Intel Xeon).", "r²SCAN single point (220 atoms): 1,721 s on 16 vCPUs (Intel Xeon).", "r²SCAN single point (207 atoms): 232 s on 16 vCPUs (Intel Xeon)."]}